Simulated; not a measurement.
{"formula": "Sc3InSe", "space_group": "P2_1/m", "property": "electric field gradients and quadrupole couplings", "method": {"name": "r²SCAN", "program": "dft", "known_error": "In our tests on 74 crystals, none a known magnet or with a U, 83 quadrupole couplings lay typically 10% from the measured ones, but small ones can be far off, and in four salts with nearly degenerate d orbitals Fe's Mössbauer splittings were mostly 1.6 to 3 times too large."}, "notes": ["The gradients are for atoms at rest. Vzz is the tensor's principal value of largest size. A coupling is the size of eQVzz/h, for the isotope's tabulated quadrupole moment Q (Stone, IAEA, INDC(NDS)-0833, 2021). A site's number counts its element's sites in the structure's order.", "Spin–orbit coupling is left out, which can move the gradients at and beside In. In our tests it moved some heavy elements' by next to nothing, and Bi's in Bi₂Se₃ by over half.", "The gradients are those of the magnetic state, whose order, uneven filling of the orbitals or slight distortion can give a site a gradient or an asymmetry that the structure's symmetry forbids. Where it makes a site's atoms differ, the largest is given. An NQR line leaves out the hyperfine field of that order, which would split it."], "caution": "Some of these results are doubtful; see the notes after them.", "values": {"sites": {"Sc1": {"Vzz_1e21_V_per_m2": -1.5, "asymmetry": 0.35, "isotope": "45Sc", "quadrupole_coupling_size_MHz": 7.99, "highest_NQR_line_MHz": 1.69}, "Sc2": {"Vzz_1e21_V_per_m2": 2.39, "asymmetry": 0.26, "isotope": "45Sc", "quadrupole_coupling_size_MHz": 12.7, "highest_NQR_line_MHz": 2.7}, "Sc3": {"Vzz_1e21_V_per_m2": -1.47, "asymmetry": 0.82, "isotope": "45Sc", "quadrupole_coupling_size_MHz": 7.81, "highest_NQR_line_MHz": 1.55}, "In": {"Vzz_1e21_V_per_m2": -9.44, "asymmetry": 0.54, "Vzz_axis": "at 45° to its shortest bond (to Sc)", "isotope": "115In", "quadrupole_coupling_size_MHz": 176, "highest_NQR_line_MHz": 28.7}, "Se": {"Vzz_1e21_V_per_m2": 2.3, "asymmetry": 0.71}}}, "structure": {"cell": {"a": 6.541, "b": 4.045, "c": 8.526, "beta": 100.5}, "sites": [["Sc", "2e", 0.0309, 0.25, 0.1987], ["Sc", "2e", 0.5395, 0.25, 0.1811], ["Sc", "2e", 0.6614, 0.25, 0.5825], ["In", "2e", 0.1631, 0.25, 0.6127], ["Se", "2e", 0.7394, 0.25, 0.9206]], "relaxed_in": "r²SCAN", "starting_structure": "a calculated one from the Alexandria database"}, "ground_state": {"method": "r²SCAN", "program": "dft", "energy_above_hull_meV_per_atom": 107, "magnetic_order": "antiferromagnetic", "kind_of_order_is_decided_in_this_method": false}, "notes_on_the_results": {"notes": ["By Löwdin's projections, In's p orbital along the axis of Vzz holds 1.05 electrons, and the two across it 0.85 each on average. These counts move charge from anions to cations, so they compare only between sites with like neighbours, and to about 0.03 electron. In our tests such counts followed large changes of a gradient, but not always those of about 10%.", "At Sc1, Sc2, Sc3 and Se, a coarser mesh of k-points may change the gradient by up to a quarter, or by 0.04 × 10²¹ V/m² where it is small.", "Where the asymmetry is near 1, Vzz's sign and axis say little.", "The remaining notes are on the crystal's structure and ground state.", "The magnetic order is undecided, since the lowest states are too close to rank with confidence. DFT often gives a metal weak moments that the real one lacks, so this one's may not be real."]}, "run_times": {"this_property": ["r²SCAN single point with electric field gradients, 2 runs (20 atoms, spin-polarised): 79 s (210 k-points) and 2.5 min (432 k-points) on 16 vCPUs (AMD EPYC).", "r²SCAN single point (20 atoms, 196 k-points, spin-polarised): 1.7 min on 16 vCPUs (AMD EPYC).", "Together these used 89 vCPU-minutes."]}}